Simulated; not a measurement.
{"formula": "Hf6IrAl2", "space_group": "P-62m", "property": "electric field gradients and quadrupole couplings", "method": {"name": "r²SCAN", "program": "dft", "known_error": "These runs use's own PAW data, which differ from the ground state's."}, "notes": ["The gradients are for atoms at rest. Vzz is the tensor's principal value of largest size. A coupling is the size of eQVzz/h, for the isotope's tabulated quadrupole moment Q (Stone, IAEA, INDC(NDS)-0833, 2021). A site's number counts its element's sites in the structure's order.", "Spin–orbit coupling is left out, which can move the gradients at and beside Hf and Ir. In our tests it moved some heavy elements' by next to nothing, and Bi's in Bi₂Se₃ by over half."], "caution": "Some of these results are doubtful; see the notes after them.", "values": {"sites": {"Hf1": {"Vzz_1e21_V_per_m2": -19.2, "asymmetry": 0.65, "isotope": "177Hf", "quadrupole_coupling_size_MHz": 1563, "highest_NQR_line_MHz": 320}, "Hf2": {"Vzz_1e21_V_per_m2": 10.0, "asymmetry": 0.37, "isotope": "177Hf", "quadrupole_coupling_size_MHz": 815, "highest_NQR_line_MHz": 172}, "Ir": {"Vzz_1e21_V_per_m2": 50.6, "asymmetry": 0.0, "Vzz_axis": "along c", "isotope": "191Ir", "quadrupole_coupling_size_MHz": 999, "highest_NQR_line_MHz": 499}, "Al": {"Vzz_1e21_V_per_m2": 3.34, "asymmetry": 0.0, "isotope": "27Al", "quadrupole_coupling_size_MHz": 11.8, "highest_NQR_line_MHz": 3.55}}}, "structure": {"cell": {"a": 7.918, "c": 3.325}, "sites": [["Hf", "3f", 0.3973, 0, 0], ["Hf", "3g", 0.7373, 0, 0.5], ["Ir", "1a", 0, 0, 0], ["Al", "2d", "1/3", "2/3", 0.5]], "relaxed_in": "r²SCAN", "starting_structure": "a calculated one from the Alexandria database"}, "ground_state": {"method": "r²SCAN", "program": "dft", "energy_above_hull_meV_per_atom": 12, "magnetic_order": "none"}, "notes_on_the_results": {"notes": ["By Löwdin's projections in the DFT code, Ir's d orbitals hold 7.92 electrons, and dxy + dx²−y² − (dxz + dyz)/2 − dz² is −0.03, with z along the axis of Vzz. These counts move charge from anions to cations, so they compare only between sites with like neighbours, and to about 0.03 electron. A positive imbalance makes Vzz more positive, but uneven p orbitals, which aren't counted, often outweigh it.", "The gradient at Ir is less sure than the known error says.", "At Hf1, Hf2 and Al, a coarser mesh of k-points may change the gradient by up to a quarter, or by 0.04 × 10²¹ V/m² where it is small."]}, "run_times": {"this_property": ["r²SCAN single point with electric field gradients (9 atoms, 3,025 k-points): 97 s on 4 vCPUs (Intel Xeon).", "r²SCAN single point with electric field gradients on a coarser k-mesh as a check (9 atoms, 1,216 k-points): 76 s on 4 vCPUs (Intel Xeon).", "r²SCAN single point (9 atoms, 735 k-points): 63 s on 4 vCPUs (AMD EPYC).", "Together these used 16 vCPU-minutes."]}}